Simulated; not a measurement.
{"formula": "Ti2Sn", "space_group": "P6_3/mmc", "property": "Bader charges", "method": {"name": "r²SCAN, with Bader's analysis of the density", "program": "our DFT code", "known_error": "In our tests on over 100 crystals, our DFT code's and VASP's mean charges of an element differed by 0.01 e in the median, and by about 0.3 e at most, in perchlorates, where our DFT code's match a calculation with all the electrons."}, "notes": ["A Bader charge is not an oxidation state: in a salt it's usually smaller, and in an alloy it also counts how the atoms share the space.", "Our own script averages the atoms' charges, and gives any maximum of the density on a bond between two like atoms of a non-metal or metalloid to those atoms.", "Electrons between the atoms, as in an electride, count as an atom's unless the density has a maximum there.", "The values leave out spin–orbit coupling.", "The remaining notes are on the crystal's structure and ground state.", "A real form can lie above another if it is made at high pressure or temperature. DFT can also misrank two forms, as r²SCAN puts rutile above anatase, and hcp Co above bcc."], "caution": "The crystal's structure or ground state is in some doubt; see the notes after the results.", "structure": {"cell": {"a": 4.734, "c": 5.626}, "sites": [["Ti", "2a", 0, 0, 0], ["Ti", "2c", "1/3", "2/3", 0.25], ["Sn", "2d", "1/3", "2/3", 0.75]], "relaxed_in": "r²SCAN", "starting_structure": "a measured one from the Crystallography Open Database"}, "values": {"mean_charges_e": {"Ti": 0.79, "Sn": -1.58}, "mean_basin_volumes_Å3": {"Ti": 13.5, "Sn": 27.5}}, "ground_state": {"method": "r²SCAN", "program": "our DFT code", "energy_above_hull_meV_per_atom": 14, "magnetic_order": "none"}, "notes_on_the_results": {"notes": ["The remaining notes are on the crystal's structure and ground state.", "The crystal lies 14 meV per atom above another structure of this formula, one from Alexandria in space group Pnma."]}, "run_times": {"this_property": ["Our DFT code, r²SCAN single point with Bader charges (6 atoms, 1,089 k-points): 9 s on 4 vCPUs (AMD EPYC)."]}}